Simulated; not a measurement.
{"material": "amorphous SiO₂/largely crystalline HfO₂ with an oxide layer of 50% Dy and 50% Zr, at 10.9×10¹⁴ cations/cm²", "family": "thinner and thicker dipole layers between amorphous silica and largely crystalline hafnia", "design": {"dopant": "Dy", "codopant": "Zr", "share": 50, "cations": 12}, "added_cations_1e14_per_cm2": {"Dy": 5.44, "Zr": 5.44}, "method": "Learned potentials made this structure. NEP89 quenched the two films, and PET-MAD relaxed them, and then, with every mass set to 25 u, melted the middle of the stack at 5000 K, held it at 3200 K for 4.5 ps, cooled it to 1400 K in 9 ps and then to 100 K, and relaxed it. r²SCAN in our DFT code at 500 eV (PAW, Γ point, dipole correction) then relaxed it for up to 12 steps, towards 0.12 eV/Å. Atoms tagged 0 stayed where the potentials put them, and those tagged 2 moved as one body. The undoped stacks' and crystalline oxides' values were calculated beforehand in our DFT code, with the same PAW files. A threshold shift is the vacuum step of a blank, which is the same stack with a layer of HfO₂, less this stack's. The learned potential is poor for open 4f shells, so it melted Y in place of Dy, and only the DFT relaxation tells the two apart. There Dy is trivalent, with its 4f electrons held in the core, so their levels are left out of the gap. The blank's layer has as many cations as this one. What HSE06 adds to the blank is taken from a blank with eight. No cell was tested for whether bonds still join the silica to the hafnia.", "check_against_measurements": "At this dose the method failed its check. With La, Al and Y, mean shifts from the blank were 0.37 V off, where predicting no shift gives 0.29, though the three came out in the measured order. From the stack with no layer, which wasn't the check's zero, they were 0.20 V off. The measured values were interpolated or scaled from other doses, and the other elements and quantities are unchecked at this one. Measured with Dy alone, in other stacks: about −0.25 V from a 1 nm cap, of which an unknown share reached the interface (Van Elshocht et al., Journal of Vacuum Science and Technology B 27, 209, 2009). No measured shift was compared for Zr.", "limits": "There is no silicon channel, gate metal or fixed charge, and the layer was put at the interface by hand. The potentials have no explicit long-range electrostatics. PET-MAD's energies favour large dipoles more than r²SCAN's do, so it probably exaggerates differences between layers. The slab's free faces can set its gap. The melt's height is fixed by an assumed volume for each oxide, which the added thickness mostly repeats.", "note": "This is one small glass. Its step scatters from glass to glass by 0.6 to 1.2 V, depending on the layer, so only the mean of many is a prediction. A state's shares are as our DFT code divides it among the atoms, and another division would give other shares.", "caution": "Some of these results are doubtful; see the notes after them.", "zero_of_the_shifts": "The blank only adds HfO₂ to HfO₂, which should shift nothing, yet its vacuum step lies 0.41 ± 0.05 V from that of the stack with no layer, for an unknown cause. So the zero of these shifts is unsure by about that much, and those from the blank were mostly more negative than the measured ones. This layer's mean shift is negative from the blank and positive from the stack with no layer, so the calculation doesn't show which way it moves a threshold.", "threshold_shift_of_all_cells_V": {"mean": -0.297, "standard_error": 0.068, "cells": 128, "mean_from_the_stack_with_no_layer": 0.113}, "r2SCAN": {"vacuum_step_hafnia_less_silica_eV": -2.028, "slab_gap_eV": 3.12, "highest_filled_state_shares": {"Si": 0.0, "O": 0.92, "Hf": 0.01, "Dy": 0.07, "Zr": 0.0}, "lowest_empty_state_shares": {"Si": 0.0, "O": 0.4, "Hf": 0.6, "Dy": 0.0, "Zr": 0.0}, "threshold_shift_V": -0.048, "largest_force_left_eV_per_angstrom": 0.539, "dopants": {"Dy": {"effective_coordination_number": 4.71, "oxygen_bond_angstrom": 2.234, "share_of_its_oxygens_on_Si": 0.54, "share_of_its_oxygens_on_Hf": 0.35}, "Zr": {"effective_coordination_number": 5.62, "oxygen_bond_angstrom": 2.107, "share_of_its_oxygens_on_Si": 0.25, "share_of_its_oxygens_on_Hf": 0.64}}, "Si_O_Si_bridges": 40, "oxygens_on_one_Si": 17, "O_O_bonds": 0}, "structure_from_the_learned_potentials": {"cell_angstrom": [10.5, 10.5, 31.0], "elements": "Si Si Si O O Si O Si O O O O O Si O Si O Si O O O Si O O Si O O O O O Si Si Si O Si Si O Si O O O O Si O Si O O O O O Si Si O O O Si Si O O O Si O O Si O O O O O O O O Hf O O O Hf O O O O O O O O O O O Hf Hf O O O O Hf O Hf Hf Hf Hf Hf O O O O Hf O Hf O Hf Hf O O O O Hf O O Hf O Hf Hf Hf O O Hf Hf O Hf Hf O O O O Hf O O O O O O O O O O O O O O O O O O O O Dy Zr O Dy Dy O O O Zr O Zr O O Dy Zr Zr O O Dy Zr Dy O", "tags": "100000100111101010100010000011111100110000011010001111111110111101101000122212212212222111111221112121211212122211211122211221112212212111221221111111111111111111111111111111111", "positions_angstrom": [[3.566, 4.994, 11.37], [4.351, 6.326, 9.042], [2.448, 8.462, 8.193], [2.838, 4.144, 6.353], [7.627, 9.33, 5.495], [5.653, 1.527, 7.943], [5.202, 0.7, 9.212], [7.677, 0.293, 6.19], [6.146, 0.677, 6.623], [4.97, 4.564, 17.986], [8.421, 4.184, 11.12], [3.812, 6.4, 10.564], [5.609, 7.986, 16.14], [7.079, 5.138, 6.296], [8.86, 9.041, 13.236], [1.261, 4.443, 6.603], [2.231, 4.37, 10.641], [0.442, 7.311, 6.544], [4.26, 9.815, 11.16], [1.574, 8.473, 6.81], [0.241, 3.421, 5.802], [9.214, 2.897, 6.118], [3.308, 5.236, 12.947], [8.537, 1.519, 5.459], [8.112, 7.9, 6.126], [5.745, 7.101, 8.884], [7.882, 7.853, 7.746], [10.353, 6.924, 7.995], [0.054, 3.09, 10.432], [0.456, 10.014, 11.918], [0.12, 7.381, 9.544], [10.132, 8.711, 12.198], [10.155, 6.194, 13.836], [10.466, 5.773, 10.268], [7.291, 6.694, 8.736], [4.309, 4.074, 7.032], [9.938, 3.276, 15.137], [8.913, 2.508, 11.19], [3.362, 9.729, 8.541], [4.557, 2.524, 7.344], [8.149, 4.062, 5.734], [8.451, 0.153, 7.608], [8.473, 1.536, 8.476], [9.74, 8.131, 10.665], [3.833, 0.14, 9.831], [7.405, 5.312, 7.887], [1.483, 8.207, 9.499], [3.285, 7.091, 8.108], [7.002, 2.208, 8.546], [9.685, 7.836, 5.691], [4.226, 9.866, 12.804], [0.868, 4.298, 9.824], [7.911, 6.49, 10.17], [4.844, 4.1, 11.005], [3.064, 9.707, 16.0], [9.022, 10.072, 14.553], [7.527, 9.919, 17.035], [8.99, 1.346, 9.99], [0.048, 10.358, 14.898], [4.376, 4.826, 8.466], [0.076, 3.242, 13.676], [0.848, 6.219, 15.016], [5.453, 0.141, 13.543], [8.934, 5.715, 11.14], [0.984, 4.418, 8.223], [2.733, 1.241, 10.107], [5.988, 5.594, 13.355], [9.368, 2.627, 7.716], [2.845, 0.193, 13.162], [7.318, 6.586, 5.561], [1.026, 5.926, 5.965], [5.529, 4.662, 6.106], [0.67, 9.751, 21.372], [3.767, 6.28, 23.718], [6.254, 1.033, 25.478], [3.767, 9.779, 23.72], [6.465, 2.906, 21.322], [6.296, 6.28, 23.521], [1.049, 6.276, 23.542], [5.199, 4.504, 21.832], [6.253, 4.531, 25.475], [3.455, 1.026, 25.538], [5.078, 1.155, 21.871], [8.694, 8.027, 25.541], [1.009, 4.526, 25.498], [6.254, 8.036, 25.471], [9.024, 2.773, 23.726], [10.206, 2.743, 19.754], [8.905, 1.169, 19.628], [3.768, 7.859, 20.267], [4.703, 9.741, 20.185], [0.226, 4.491, 21.889], [5.028, 7.944, 21.928], [6.296, 9.786, 23.517], [2.306, 6.277, 25.121], [7.585, 2.828, 19.507], [0.925, 6.37, 21.367], [8.291, 4.217, 15.794], [10.141, 1.024, 24.021], [5.557, 2.631, 17.695], [7.547, 9.778, 25.106], [1.856, 8.333, 20.52], [1.051, 9.778, 23.54], [2.736, 3.022, 20.63], [4.99, 2.888, 13.385], [2.306, 2.775, 25.121], [7.442, 8.075, 21.064], [10.138, 4.524, 24.024], [5.14, 6.317, 19.862], [7.547, 6.277, 25.108], [2.306, 9.777, 25.122], [9.023, 9.775, 23.724], [10.296, 7.968, 21.964], [4.084, 7.895, 18.257], [6.298, 2.776, 23.518], [0.936, 2.66, 21.374], [4.236, 0.954, 18.209], [7.231, 3.472, 14.225], [7.546, 2.774, 25.107], [3.454, 8.027, 25.537], [4.885, 4.529, 24.002], [3.845, 1.17, 20.206], [6.512, 6.25, 21.366], [1.051, 2.771, 23.539], [3.769, 2.778, 23.722], [6.316, 9.688, 21.439], [4.57, 9.497, 17.097], [2.034, 0.649, 20.841], [4.884, 8.031, 24.0], [4.886, 1.029, 24.001], [8.224, 9.168, 15.735], [1.01, 8.028, 25.498], [8.693, 4.524, 25.539], [2.884, 6.089, 21.073], [10.14, 8.027, 24.023], [6.514, 5.532, 16.013], [10.219, 1.084, 21.911], [2.252, 5.121, 18.647], [1.01, 1.028, 25.498], [8.696, 1.023, 25.54], [9.819, 9.878, 19.941], [9.024, 6.276, 23.729], [3.453, 4.528, 25.536], [7.051, 8.791, 18.123], [8.85, 6.424, 12.552], [4.242, 8.354, 13.354], [7.391, 2.139, 11.729], [6.19, 0.262, 16.511], [9.814, 2.261, 12.566], [1.526, 2.528, 13.71], [5.081, 2.802, 19.812], [0.068, 4.755, 13.066], [10.385, 7.716, 17.655], [4.723, 2.692, 15.884], [0.478, 7.513, 13.003], [0.787, 5.955, 17.197], [6.363, 3.753, 12.22], [9.447, 4.644, 17.502], [1.938, 0.739, 15.012], [6.934, 7.238, 14.438], [7.484, 6.073, 18.918], [8.851, 6.096, 14.905], [10.107, 6.076, 19.881], [3.708, 4.641, 19.772], [8.487, 0.449, 17.837], [8.844, 4.542, 19.389], [3.653, 5.854, 15.596], [8.098, 0.861, 14.457], [1.421, 1.354, 11.72], [6.264, 1.622, 14.601], [5.77, 6.514, 17.679], [7.467, 0.793, 21.009], [7.719, 4.63, 21.32], [8.975, 7.942, 19.108], [4.827, 4.566, 14.74], [2.699, 7.033, 14.051], [7.26, 2.814, 16.786]]}, "structure_after_r2SCAN": {"cell_angstrom": [10.5, 10.5, 31.0], "elements": "Si Si Si O O Si O Si O O O O O Si O Si O Si O O O Si O O Si O O O O O Si Si Si O Si Si O Si O O O O Si O Si O O O O O Si Si O O O Si Si O O O Si O O Si O O O O O O O O Hf O O O Hf O O O O O O O O O O O Hf Hf O O O O Hf O Hf Hf Hf Hf Hf O O O O Hf O Hf O Hf Hf O O O O Hf O O Hf O Hf Hf Hf O O Hf Hf O Hf Hf O O O O Hf O O O O O O O O O O O O O O O O O O O O Dy Zr O Dy Dy O O O Zr O Zr O O Dy Zr Zr O O Dy Zr Dy O", "tags": "100000100111101010100010000011111100110000011010001111111110111101101000122212212212222111111221112121211212122211211122211221112212212111221221111111111111111111111111111111111", "positions_angstrom": [[3.591, 4.975, 11.372], [4.351, 6.326, 9.042], [2.448, 8.462, 8.193], [2.838, 4.144, 6.353], [7.627, 9.33, 5.495], [5.653, 1.527, 7.943], [5.214, 0.69, 9.213], [7.677, 0.293, 6.19], [6.146, 0.677, 6.623], [4.649, 3.912, 17.721], [8.471, 4.073, 11.063], [3.844, 6.383, 10.582], [5.468, 7.611, 15.973], [7.079, 5.138, 6.296], [8.891, 8.836, 13.246], [1.261, 4.443, 6.603], [2.241, 4.393, 10.649], [0.442, 7.311, 6.544], [4.214, 9.723, 11.086], [1.574, 8.473, 6.81], [0.241, 3.421, 5.802], [9.214, 2.897, 6.118], [3.358, 5.106, 12.988], [8.537, 1.519, 5.459], [8.112, 7.9, 6.126], [5.745, 7.101, 8.884], [7.882, 7.853, 7.746], [10.353, 6.924, 7.995], [0.119, 3.009, 10.443], [0.515, 9.828, 11.973], [0.144, 7.32, 9.55], [10.184, 8.532, 12.246], [10.212, 5.96, 13.826], [10.463, 5.692, 10.244], [7.291, 6.694, 8.736], [4.309, 4.074, 7.032], [9.889, 3.104, 15.143], [9.027, 2.399, 11.138], [3.362, 9.729, 8.541], [4.557, 2.524, 7.344], [8.149, 4.062, 5.734], [8.451, 0.153, 7.608], [8.473, 1.536, 8.476], [9.749, 7.994, 10.711], [3.834, 0.136, 9.814], [7.405, 5.312, 7.887], [1.483, 8.178, 9.503], [3.285, 7.091, 8.108], [7.002, 2.208, 8.546], [9.685, 7.836, 5.691], [4.171, 9.608, 12.714], [0.896, 4.235, 9.825], [7.901, 6.407, 10.172], [4.838, 4.066, 10.926], [2.936, 9.02, 15.644], [8.979, 9.859, 14.565], [7.294, 9.687, 16.898], [9.092, 1.255, 9.928], [-0.002, 10.143, 14.994], [4.376, 4.826, 8.466], [0.104, 3.033, 13.713], [0.88, 6.001, 15.031], [5.485, -0.25, 13.431], [8.943, 5.621, 11.103], [0.984, 4.418, 8.223], [2.779, 1.267, 10.15], [6.014, 5.349, 13.204], [9.368, 2.627, 7.716], [2.878, 0.02, 13.206], [7.318, 6.586, 5.561], [1.026, 5.926, 5.965], [5.529, 4.662, 6.106], [0.128, 9.194, 21.075], [3.158, 5.716, 23.39], [5.645, 0.469, 25.149], [3.158, 9.215, 23.391], [5.879, 2.316, 21.023], [5.688, 5.716, 23.192], [0.441, 5.712, 23.213], [4.596, 3.934, 21.455], [5.644, 3.967, 25.146], [2.846, 0.462, 25.21], [4.424, 0.56, 21.538], [8.085, 7.463, 25.212], [0.4, 3.962, 25.169], [5.645, 7.472, 25.142], [8.415, 2.209, 23.397], [9.698, 2.227, 19.523], [8.419, 0.67, 19.485], [3.221, 7.289, 19.885], [4.212, 9.206, 19.714], [-0.373, 3.935, 21.561], [4.393, 7.418, 21.562], [5.687, 9.222, 23.188], [1.697, 5.713, 24.792], [7.06, 2.295, 19.23], [0.426, 5.836, 21.088], [8.066, 3.81, 15.65], [9.532, 0.46, 23.692], [5.23, 2.025, 17.374], [6.938, 9.214, 24.777], [1.346, 7.79, 20.291], [0.442, 9.214, 23.211], [2.17, 2.456, 20.185], [4.96, 2.618, 13.085], [1.697, 2.211, 24.792], [6.862, 7.538, 20.889], [9.53, 3.96, 23.695], [4.547, 5.763, 19.46], [6.938, 5.713, 24.779], [1.697, 9.213, 24.793], [8.414, 9.211, 23.395], [9.718, 7.417, 21.634], [3.628, 7.428, 17.89], [5.69, 2.212, 23.189], [0.448, 2.099, 21.085], [3.613, 0.456, 17.742], [7.11, 3.208, 13.989], [6.938, 2.21, 24.778], [2.845, 7.463, 25.208], [4.276, 3.965, 23.673], [3.268, 0.593, 19.807], [5.958, 5.672, 20.942], [0.442, 2.207, 23.21], [3.16, 2.214, 23.393], [5.742, 9.146, 21.096], [4.357, 9.042, 16.923], [1.504, 0.122, 20.618], [4.275, 7.467, 23.671], [4.278, 0.465, 23.672], [8.028, 8.921, 15.633], [0.401, 7.464, 25.169], [8.084, 3.96, 25.21], [2.32, 5.489, 20.636], [9.531, 7.463, 23.694], [6.421, 5.16, 15.839], [9.645, 0.548, 21.58], [1.895, 4.602, 18.14], [0.402, 0.464, 25.169], [8.088, 0.459, 25.211], [9.273, 9.338, 19.677], [8.415, 5.712, 23.4], [2.844, 3.964, 25.207], [6.74, 8.698, 18.072], [8.876, 6.213, 12.576], [4.092, 8.057, 13.107], [7.488, 1.965, 11.602], [5.912, -0.03, 16.385], [9.868, 2.097, 12.551], [1.522, 2.268, 13.829], [4.565, 2.138, 19.464], [0.144, 4.533, 13.077], [9.785, 7.298, 17.453], [4.463, 2.255, 15.537], [0.502, 7.309, 13.035], [0.156, 5.497, 17.03], [6.409, 3.554, 11.985], [8.87, 4.181, 17.468], [1.964, 0.449, 15.098], [7.012, 6.906, 14.398], [6.967, 5.548, 19.042], [8.904, 5.753, 14.923], [9.735, 5.557, 19.555], [3.218, 4.04, 19.362], [8.28, 0.256, 17.58], [8.368, 4.014, 19.37], [3.787, 5.514, 15.666], [8.062, 0.651, 14.411], [1.48, 1.163, 11.793], [6.172, 1.334, 14.388], [5.088, 5.896, 17.243], [6.88, 0.289, 20.8], [7.149, 4.003, 21.177], [8.428, 7.404, 18.972], [4.762, 4.23, 14.404], [2.74, 7.005, 14.355], [6.91, 2.375, 16.418]]}, "notes_on_the_results": {"known_limit": "Where our DFT code holds a lanthanide's 4f shell in the core, it uses pslibrary's PAW files with an added f projector. That projector was set by agreement with VASP, so a repeat in VASP isn't wholly independent. "}, "run_times": ["melt and quench of 2 cells with the learned potential PET-MAD, 64 runs (177 atoms): 2,281 to 5,021 s each on 4 vCPUs (AMD EPYC, Intel Xeon).", "r²SCAN relaxation in our DFT code, 128 runs (177 atoms): 111 to 1,542 s each on 16 vCPUs (AMD EPYC, Intel Xeon).", "HSE06 single point in our DFT code, 4 runs (177 atoms): 526 to 774 s each on 16 vCPUs (AMD EPYC)."]}